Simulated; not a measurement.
{"material": "amorphous Ge₂₂Si₉Sb₅Te₆₄", "family": "selector and phase-change alloys", "design": {"base": "Te", "second": "Si", "second_percent": 9, "third": "Sb", "third_percent": 5, "fourth": "Ge", "fourth_percent": 22}, "nominal_atomic_percent": {"Ge": 22.0, "Sb": 5.0, "Si": 9.0, "Te": 64.0}, "method": "One cell of this glass, which learned potentials quenched from the melt and DFT then relaxed. One cell's values scatter about the glass's. The melts were cooled under a load, which was chosen to bring six trial glasses near their measured densities. So fast a quench leaves more disorder than a real glass has, and the composition may really crystallise or unmix. VASP then calculated the cells in r²SCAN+rVV10 at one k-point, without spin. A cell counts as relaxed if no force is over 0.15 eV/Å. A learned potential proposes how the ions follow a strain or a field, and directions in which it slides are pinned. That can leave one cell's modulus a fifth too high. The moduli are Voigt's averages, an upper bound. Neighbours are counted within 0.4 Å of the sum of their covalent radii but not across four-membered rings, and their means are over the atoms. The mean bond length averages each kind of bond's median. The formation energy is from the elements' crystals and molecules, whose runs had their own cutoff and k-meshes, with no correction. The electrons' responses are plain r²SCAN's. The spectrum is of independent electrons on a finer mesh, with the empty bands raised by HSE06's shift. Tauc's line is fitted where α is 100,000 to 400,000 per cm. The index is at 1550 nm, from that spectrum alone. The index leaves out the defects' absorption, below the Tauc gap or under 0.25 eV in r²SCAN. A nearly gapless cell's index can be a fifth from the others'.", "check_against_measurements": {"summary": "Against measurements on chalcogenide films and glasses, this method's mean error, and its root-mean-square error in a change, were: density 3% low and 4% (32 cases, and 1 with no value); Young's modulus 14% low and 20% (32 cases); index 7% high and 11% (18 cases); dielectric constant κ 4% high and 24% (8 cases, and 2 with no value); Tauc gap 22% low and 29% (27 cases). Over amorphous materials of all sorts, they were 1% high and 2% for 50 bond lengths, and 1% high and 13% for 53 coordination numbers. Between like materials the Tauc gap did no better than predicting no change. There were too few cases to judge dielectric constant κ. No formation energy or thermal conductivity was compared.", "properties": {"density": {"bar": "met", "least_change_taken_as_resolved": "10%"}, "Young's modulus": {"bar": "missed, with an error in a change of 20%, against a bar of 13% and 44% for predicting no change", "least_change_taken_as_resolved": "22%"}, "refractive index": {"bar": "missed, with an error in a change of 11%, against a bar of 3.5% and 22% for predicting no change", "least_change_taken_as_resolved": "13%"}, "mean bond length": {"bar": "missed, with an error in a change of 2.7% among films, against a bar of 2% and 22% for predicting no change", "least_change_taken_as_resolved": "4%"}, "mean coordination number": {"bar": "missed, with an error in a change of 13% (15% among films), against a bar of 10% and 69% for predicting no change", "least_change_taken_as_resolved": "17%"}}, "failed": {"Tauc gap, between like materials": "an error in a change of 29%, against a bar of 9% and 24% for predicting no change"}}, "atoms_in_the_cell": {"Ge": 22, "Sb": 6, "Si": 9, "Te": 65}, "density_g_per_cm3": 5.082, "youngs_modulus_gpa": 18.021, "mean_coordination": 2.686, "mean_bond_length_angstrom": 2.649, "formation_energy_ev_per_atom": 0.042, "bulk_modulus_gpa": 13.675, "shear_modulus_gpa": 7.037, "failures": [], "structure_from_the_learned_potential": {"cubic_cell_side_angstrom": 15.133, "positions_angstrom": {"Ge": [[0.256, 11.07, 1.038], [2.16, 12.374, 12.973], [6.284, 1.549, 9.513], [11.962, 3.31, 4.191], [6.452, 1.296, 7.023], [9.865, 10.07, 6.639], [9.793, 8.812, 4.547], [3.608, 7.537, 8.718], [2.369, 0.111, 0.192], [14.427, 5.843, 10.708], [4.41, 0.235, 3.93], [5.772, 1.752, 2.445], [13.965, 2.47, 0.78], [4.519, 4.931, 4.883], [5.123, 9.306, 13.023], [14.293, 7.307, 0.975], [9.671, 2.638, 8.197], [3.824, 7.123, 13.666], [7.0, 7.445, 2.881], [3.03, 14.985, 10.328], [12.089, 5.593, 1.276], [13.252, 9.291, 8.961]], "Sb": [[9.275, 9.615, 13.449], [0.38, 8.92, 12.858], [9.768, 5.74, 13.284], [10.031, 1.968, 14.409], [4.479, 11.459, 2.721], [7.772, 13.514, 1.365]], "Si": [[10.15, 13.299, 13.227], [13.575, 0.726, 6.502], [4.402, 5.198, 1.323], [13.961, 3.988, 7.459], [3.559, 11.302, 9.526], [6.706, 7.948, 6.511], [13.206, 12.024, 6.956], [13.839, 9.564, 3.892], [13.476, 2.973, 9.481]], "Te": [[0.71, 8.342, 2.969], [12.562, 0.724, 8.836], [9.592, 11.679, 11.413], [10.715, 8.53, 8.502], [5.625, 10.654, 10.788], [14.226, 3.859, 2.989], [4.022, 1.586, 6.141], [0.448, 14.979, 10.496], [9.973, 7.226, 0.476], [14.852, 13.749, 6.152], [13.703, 15.117, 1.614], [4.961, 13.561, 0.889], [3.884, 2.297, 10.132], [12.081, 14.817, 12.652], [12.078, 7.741, 3.82], [3.027, 10.391, 14.412], [13.101, 8.043, 11.505], [13.468, 9.526, 14.823], [14.948, 6.308, 7.869], [5.007, 1.537, 0.007], [3.815, 13.515, 8.307], [8.129, 7.585, 11.838], [4.4, 4.522, 14.034], [11.937, 4.743, 10.3], [8.136, 0.796, 2.813], [7.051, 14.402, 10.491], [8.584, 6.636, 5.392], [2.5, 5.55, 7.37], [7.797, 14.213, 6.484], [7.919, 3.433, 10.22], [9.2, 14.898, 8.797], [10.971, 12.283, 5.79], [12.854, 11.948, 9.407], [6.057, 6.621, 8.557], [7.262, 10.393, 6.973], [8.083, 14.692, 13.927], [2.642, 4.459, 2.944], [0.234, 2.596, 11.09], [3.245, 9.819, 7.494], [11.055, 14.348, 1.748], [0.956, 6.478, 14.208], [10.224, 1.579, 11.602], [1.288, 11.525, 10.653], [11.774, 4.677, 6.43], [5.332, 13.049, 4.881], [12.496, 3.845, 14.205], [11.545, 0.864, 4.979], [13.335, 11.706, 2.762], [1.896, 0.016, 3.055], [10.973, 12.056, 0.13], [0.17, 13.334, 14.389], [6.901, 10.509, 14.632], [10.142, 4.102, 2.608], [1.84, 12.333, 3.267], [4.046, 14.155, 12.592], [2.521, 7.235, 11.039], [1.187, 2.527, 14.889], [4.907, 7.826, 4.699], [4.565, 7.699, 1.203], [14.562, 9.98, 6.28], [7.936, 3.818, 14.272], [0.315, 2.398, 6.236], [6.398, 4.385, 2.764], [7.956, 3.155, 6.146], [8.278, 9.854, 2.72]]}}, "structure_relaxed_by_dft": {"cubic_cell_side_angstrom": 15.26, "positions_angstrom": {"Ge": [[0.178, 11.295, 1.016], [2.011, 12.445, 13.038], [6.081, 1.565, 9.624], [12.184, 3.325, 4.205], [6.456, 1.415, 7.146], [10.124, 10.089, 6.732], [10.142, 8.85, 4.592], [3.836, 7.497, 8.716], [2.227, 0.292, 0.183], [14.546, 5.719, 10.958], [4.416, 0.308, 4.006], [5.707, 1.777, 2.429], [13.93, 2.481, 0.705], [4.501, 5.283, 4.91], [4.88, 9.628, 13.22], [14.928, 7.366, 1.26], [9.497, 2.88, 8.604], [4.141, 7.143, 13.376], [7.374, 7.428, 2.811], [2.817, 15.018, 10.316], [12.214, 5.657, 1.215], [13.473, 9.25, 9.107]], "Sb": [[9.165, 9.655, 13.547], [0.286, 8.999, 13.063], [9.668, 5.695, 13.362], [10.01, 1.942, 14.664], [4.544, 11.643, 2.725], [7.806, 13.714, 1.318]], "Si": [[10.137, 13.364, 13.322], [13.677, 0.703, 6.441], [4.574, 5.392, 1.394], [14.149, 3.997, 7.552], [3.509, 11.311, 9.534], [6.978, 7.986, 6.508], [13.342, 12.111, 7.134], [14.161, 9.777, 4.001], [13.518, 2.916, 9.5]], "Te": [[1.116, 8.916, 3.131], [12.473, 0.79, 8.682], [9.542, 11.684, 11.539], [10.919, 8.511, 8.598], [5.534, 10.607, 10.868], [14.453, 3.655, 2.977], [4.039, 1.669, 6.182], [0.23, 14.951, 10.488], [10.048, 7.185, 0.421], [14.984, 13.838, 6.292], [13.658, 15.181, 1.271], [5.03, 13.695, 0.844], [3.616, 2.224, 10.139], [12.013, 14.906, 12.619], [12.493, 7.844, 3.823], [2.893, 10.601, 14.685], [13.229, 7.958, 11.688], [13.677, 9.382, 15.162], [15.212, 6.249, 8.156], [4.756, 1.636, 15.243], [3.705, 13.529, 8.331], [7.943, 7.592, 12.052], [4.417, 4.455, 14.281], [12.074, 4.774, 10.324], [8.18, 1.012, 2.51], [6.915, 14.545, 10.542], [8.922, 6.676, 5.487], [2.652, 5.613, 7.276], [7.882, 14.503, 6.617], [7.606, 3.454, 10.518], [9.153, 15.183, 9.008], [11.089, 12.417, 6.006], [12.928, 11.907, 9.574], [6.274, 6.57, 8.484], [7.527, 10.412, 7.035], [8.097, 14.808, 13.987], [2.64, 5.076, 2.959], [15.234, 2.35, 11.275], [3.363, 9.789, 7.514], [11.093, 14.275, 1.867], [1.438, 6.718, 14.327], [10.188, 1.62, 11.813], [1.269, 11.46, 10.701], [12.025, 4.701, 6.413], [5.476, 13.31, 4.822], [12.421, 3.856, 14.288], [11.716, 0.832, 4.809], [13.472, 11.86, 2.853], [1.936, 15.253, 3.109], [11.015, 12.126, 0.085], [15.185, 13.409, 14.321], [6.792, 10.594, 14.773], [10.372, 4.281, 2.671], [1.893, 12.401, 3.348], [3.871, 14.24, 12.581], [2.674, 7.129, 11.027], [1.075, 2.692, 15.04], [5.245, 7.994, 4.633], [5.321, 7.747, 0.921], [14.72, 10.081, 6.458], [7.931, 3.829, 14.565], [0.321, 2.387, 6.266], [6.402, 4.328, 2.899], [8.031, 3.276, 6.376], [8.58, 9.861, 2.774]]}}, "run_times": ["melt and quench on a learned NEP in LAMMPS, and an anneal on PET-MAD-S 1.6, 6 runs (98 to 102 atoms): 970 to 1,013 s each on 4 vCPUs (AMD EPYC).", "r²SCAN+rVV10 relaxation in VASP, 6 runs (98 to 102 atoms): 536 to 1,387 s each on 16 vCPUs (AMD EPYC).", "r²SCAN response to a field in VASP, 4 runs (98 to 102 atoms): 1,825 to 3,833 s each on 16 vCPUs (AMD EPYC, Intel Xeon).", "r²SCAN+rVV10 force constants in VASP, 4 runs (98 to 102 atoms): 504 to 871 s each on 16 vCPUs (AMD EPYC, Intel Xeon).", "r²SCAN+rVV10 elastic constants in VASP, 6 runs (98 to 102 atoms): 1,169 to 2,777 s each on 16 vCPUs (AMD EPYC).", "HSE06 levels in VASP, 4 runs (98 to 102 atoms): 219 to 332 s each on 16 vCPUs (AMD EPYC, Intel Xeon).", "r²SCAN optical spectrum in VASP, 4 runs (98 to 102 atoms): 504 to 813 s each on 16 vCPUs (AMD EPYC, Intel Xeon)."]}